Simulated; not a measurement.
{"formula": "La2Rh2Ag", "space_group": "P4/mbm", "property": "electric field gradients and quadrupole couplings", "method": {"name": "r²SCAN", "program": "dft", "known_error": "In our tests on 74 crystals, 83 quadrupole couplings of various elements lay typically 10% from the measured ones, and within 25% four times in five, though small ones can be far off."}, "notes": ["The gradients are for atoms at rest. Vzz is the tensor's principal value of largest size. A coupling is the size of eQVzz/h, for the isotope's tabulated quadrupole moment Q (Stone, IAEA, INDC(NDS)-0833, 2021)."], "caution": "Some of these results are doubtful; see the notes after them.", "values": {"sites": {"La": {"Vzz_1e21_V_per_m2": -9.37, "asymmetry": 0.64, "Vzz_axis": "along c", "isotope": "139La", "quadrupole_coupling_size_MHz": 46.7, "highest_NQR_line_MHz": 9.58}, "Rh": {"Vzz_1e21_V_per_m2": 10.9, "asymmetry": 0.28}, "Ag": {"Vzz_1e21_V_per_m2": 13.6, "asymmetry": 0.0}}}, "structure": {"cell": {"a": 7.646, "c": 3.872}, "sites": [["La", "4g", 0.171, 0.671, 0], ["Rh", "4h", 0.3647, 0.8647, 0.5], ["Ag", "2b", 0, 0, 0.5]], "relaxed_in": "r²SCAN", "starting_structure": "a calculated one, made by putting other elements into a structure from the Materials Project or the Crystallography Open Database and relaxing it with the learned potential PET-OMat"}, "ground_state": {"method": "r²SCAN", "program": "dft", "energy_above_hull_meV_per_atom": 54, "magnetic_order": "none"}, "notes_on_the_results": {"notes": ["At Rh and Ag, a coarser mesh of k-points may change the gradient by up to a quarter, or by 0.04 × 10²¹ V/m² where it is small."]}, "run_times": {"this_property": ["r²SCAN single point with electric field gradients (10 atoms, 1,782 k-points): 21 s on 16 vCPUs (AMD EPYC).", "r²SCAN single point with electric field gradients (10 atoms, 792 k-points): 37 s on 4 vCPUs (AMD EPYC).", "Together these used 8.1 vCPU-minutes."]}}